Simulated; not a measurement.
{"formula": "NiTiO3", "space_group": "R-3", "property": "a calculation that gave no result", "of": "the optical frequencies, with the atoms that move in each", "method": {"name": "lattice dynamics at Γ, starting from the crystal as relaxed in revTPSS", "program": "VASP 6.6.1", "in_general": "The harmonic frequencies at the zone centre of the primitive cell are calculated in the ground state's own method and magnetic order, for a metal or an insulator. They leave out the longitudinal shift, anharmonicity and the rest of the zone, so they can't show that a crystal is stable. Against 15 or more crystals' measurements, r²SCAN's and HSE06's highest frequency was typically 2 or 3% off, more if soft. Our DFT code gives the force constants, or VASP the forces on displaced atoms, from which our own scripts take them. The scripts impose the crystal's symmetry and the acoustic sum rule, and find the modes."}, "notes": ["Its times may leave out other runs that it had begun."], "structure": {"cell": {"a": 5.034, "c": 13.706}, "sites": [["Ni", "6c", 0, 0, 0.1517], ["Ti", "6c", 0, 0, 0.3567], ["O", "18f", 0.0116, 0.6984, 0.2526]], "relaxed_in": "revTPSS", "starting_structure": "a measured one from the Crystallography Open Database"}, "notes_on_the_results": {"notes": ["The electrons settled in another magnetic state."]}, "run_times": {"this_calculation": ["VASP, revTPSS forces in one displaced cell for Γ phonons (10 atoms, 162 k-points, spin-polarised): 95 min on 16 vCPUs (AMD EPYC)."]}}